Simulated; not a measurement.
{"material": "amorphous Lu₂Si₂O₇ on GaN", "family": "amorphous insulators on GaN and silicon carbide", "design": {"channel": "GaN", "host": "Si", "guest": "Lu", "share": 0.5, "nitrogen": 0}, "what": "one periodic stack of amorphous Lu₂Si₂O₇ and GaN(0001), with two interfaces", "formula": "Ga120Lu20H18N120O79Si20", "method": "Quenched from the melt with the learned potential PET-MAD, and partly relaxed in r²SCAN with the channel's inner planes held. The barriers use this stack's line-up, HSE06 edges for the channel, and dielectric-dependent PBE0 edges for the vibrating glass. The channel is two mirrored halves, whose backs are capped with hydrogen and face each other across a gap.", "check_against_measurements": {"summary": "Barriers for holes were compared with 18 photoemission values from three groups, mostly of simple oxides on GaN. A change of insulator within one group's values was 0.63 eV off, against 1.03 eV for predicting no change, but among the metal oxides alone it was hardly better than predicting no change. Barriers for electrons failed the same check (1.6 eV off, no better than no change), and oxynitrides, the interface's own dipole and the other properties are unchecked.", "properties": {"barrier for holes": {"bar": "missed, with an error in a change of 0.63 eV, where 0.5 was allowed and predicting no change gives 1.03", "least_change_taken_as_resolved": "0.65 eV"}}, "failed": {"barrier for electrons": "an error in a change of 1.63 eV, against a bar of 0.50 and 1.60 for predicting no change"}}, "known_limit": "Against 12 measured cases on GaN and SiC, ten of this method's conduction edges were within about 0.8 eV, as often high as low. MgO's was about 3 eV too low, and that of an oxide of Al and Ti 1.5 eV too high. So a change in the barrier for electrons between insulators was no better than predicting none.", "caveats": ["By our own rule, a cell is partly crystallised if its cations' strongest Bragg peak is over half a perfect crystal's. Glassy ones have 0.15 to 0.4 of it, and some lie between.", "The hybrid's gaps of these glasses can miss those of real films by about 2 eV either way. Silica's is 9.9 eV against a measured 8.9 (Afanas'ev and Stesmans, 2000), and MgO's barriers on GaN are 2.3 eV for holes and 0.1 for electrons, against a measured 1.2 and 2.8 (Supardan and colleagues, 2019)."], "against_photoemission": "This very pair wasn't compared. In the check's SiO₂ on GaN, the barrier for holes is within 0.1 eV of the median of 2 series of measurements (whose values span 1.2 eV). This design may miss by another amount.", "quench_ps": 13.8, "partly_crystallised": false, "strongest_bragg_peak_of_the_cations": 0.175, "barriers_ev": {"electrons": 2.636, "holes": 1.631}, "r2scan_gap_at_one_k_point_ev": 2.374, "largest_force_left_ev_angstrom": 0.077, "structure_from_learned_potential": {"lattice_angstrom": [[9.567, 5.524, 0.0], [-9.567, 5.524, 0.0], [0.0, 0.0, 45.443]], "sites_fractional": [["Ga", 0.0051, 0.5026, 0.6184], ["Ga", 0.1701, 0.8317, 0.6164], ["Ga", 0.0021, 0.0052, 0.6165], ["Ga", 0.1681, 0.335, 0.6145], ["Ga", 0.3362, 0.6632, 0.619], ["Ga", 0.3328, 0.162, 0.6161], ["Ga", 0.4969, 0.4892, 0.6184], ["Ga", 0.6631, 0.829, 0.6186], ["Ga", 0.499, 0.9982, 0.6162], ["Ga", 0.6721, 0.3332, 0.6167], ["Ga", 0.8249, 0.6634, 0.6185], ["Ga", 0.8361, 0.1689, 0.6172], ["N", 0.1702, 0.6643, 0.6034], ["N", 0.3324, 0.9973, 0.602], ["N", 0.1671, 0.1665, 0.6016], ["N", 0.3377, 0.4997, 0.603], ["N", 0.4995, 0.8306, 0.6038], ["N", 0.503, 0.3276, 0.6032], ["N", 0.6609, 0.6607, 0.6038], ["N", 0.8314, 0.9985, 0.6045], ["N", 0.6675, 0.1653, 0.6031], ["N", 0.8374, 0.5042, 0.604], ["N", 0.9963, 0.8318, 0.6053], ["N", 0.0019, 0.336, 0.6025], ["Ga", 0.1673, 0.6656, 0.5605], ["Ga", 0.3333, 0.9998, 0.5597], ["Ga", 0.1668, 0.1666, 0.5594], ["Ga", 0.3347, 0.5008, 0.5603], ["Ga", 0.4996, 0.8323, 0.5607], ["Ga", 0.5005, 0.3329, 0.5602], ["Ga", 0.6657, 0.6657, 0.5607], ["Ga", 0.8326, 0.9997, 0.5607], ["Ga", 0.6666, 0.1665, 0.5602], ["Ga", 0.8344, 0.5011, 0.5606], ["Ga", 0.9992, 0.8328, 0.5609], ["Ga", 0.0002, 0.3341, 0.5599], ["N", 0.0, 0.5, 0.5462], ["N", 0.1667, 0.8333, 0.5462], ["N", 0.0, 0.0, 0.5462], ["N", 0.1667, 0.3333, 0.5462], ["N", 0.3333, 0.6667, 0.5462], ["N", 0.3333, 0.1667, 0.5462], ["N", 0.5, 0.5, 0.5462], ["N", 0.6667, 0.8333, 0.5462], ["N", 0.5, 0.0, 0.5462], ["N", 0.6667, 0.3333, 0.5462], ["N", 0.8333, 0.6667, 0.5462], ["N", 0.8333, 0.1667, 0.5462], ["Ga", 0.0, 0.5, 0.5031], ["Ga", 0.1667, 0.8333, 0.5031], ["Ga", 0.0, 0.0, 0.5031], ["Ga", 0.1667, 0.3333, 0.5031], ["Ga", 0.3333, 0.6667, 0.5031], ["Ga", 0.3333, 0.1667, 0.5031], ["Ga", 0.5, 0.5, 0.5031], ["Ga", 0.6667, 0.8333, 0.5031], ["Ga", 0.5, 0.0, 0.5031], ["Ga", 0.6667, 0.3333, 0.5031], ["Ga", 0.8333, 0.6667, 0.5031], ["Ga", 0.8333, 0.1667, 0.5031], ["N", 0.1667, 0.6667, 0.489], ["N", 0.3333, 1.0, 0.489], ["N", 0.1667, 0.1667, 0.489], ["N", 0.3333, 0.5, 0.489], ["N", 0.5, 0.8333, 0.489], ["N", 0.5, 0.3333, 0.489], ["N", 0.6667, 0.6667, 0.489], ["N", 0.8333, 1.0, 0.489], ["N", 0.6667, 0.1667, 0.489], ["N", 0.8333, 0.5, 0.489], ["N", 0.0, 0.8333, 0.489], ["N", 1.0, 0.3333, 0.489], ["Ga", 0.1667, 0.6667, 0.446], ["Ga", 0.3333, 1.0, 0.446], ["Ga", 0.1667, 0.1667, 0.446], ["Ga", 0.3333, 0.5, 0.446], ["Ga", 0.5, 0.8333, 0.446], ["Ga", 0.5, 0.3333, 0.446], ["Ga", 0.6667, 0.6667, 0.446], ["Ga", 0.8333, 1.0, 0.446], ["Ga", 0.6667, 0.1667, 0.446], ["Ga", 0.8333, 0.5, 0.446], ["Ga", 0.0, 0.8333, 0.446], ["Ga", 1.0, 0.3333, 0.446], ["N", 0.0, 0.5, 0.4319], ["N", 0.1667, 0.8333, 0.4319], ["N", 0.0, 0.0, 0.4319], ["N", 0.1667, 0.3333, 0.4319], ["N", 0.3333, 0.6667, 0.4319], ["N", 0.3333, 0.1667, 0.4319], ["N", 0.5, 0.5, 0.4319], ["N", 0.6667, 0.8333, 0.4319], ["N", 0.5, 0.0, 0.4319], ["N", 0.6667, 0.3333, 0.4319], ["N", 0.8333, 0.6667, 0.4319], ["N", 0.8333, 0.1667, 0.4319], ["Ga", 0.0, 0.5, 0.3888], ["Ga", 0.1667, 0.8333, 0.3888], ["Ga", 0.0, 0.0, 0.3888], ["Ga", 0.1667, 0.3333, 0.3888], ["Ga", 0.3333, 0.6667, 0.3888], ["Ga", 0.3333, 0.1667, 0.3888], ["Ga", 0.5, 0.5, 0.3888], ["Ga", 0.6667, 0.8333, 0.3888], ["Ga", 0.5, 0.0, 0.3888], ["Ga", 0.6667, 0.3333, 0.3888], ["Ga", 0.8333, 0.6667, 0.3888], ["Ga", 0.8333, 0.1667, 0.3888], ["N", 0.1667, 0.6667, 0.3747], ["N", 0.3333, 1.0, 0.3747], ["N", 0.1667, 0.1667, 0.3747], ["N", 0.3333, 0.5, 0.3747], ["N", 0.5, 0.8333, 0.3747], ["N", 0.5, 0.3333, 0.3747], ["N", 0.6667, 0.6667, 0.3747], ["N", 0.8333, 1.0, 0.3747], ["N", 0.6667, 0.1667, 0.3747], ["N", 0.8333, 0.5, 0.3747], ["N", 0.0, 0.8333, 0.3747], ["N", 1.0, 0.3333, 0.3747], ["H", 0.3333, 1.0, 0.3523], ["H", 0.1667, 0.1667, 0.3523], ["H", 0.3333, 0.5, 0.3523], ["H", 0.5, 0.8333, 0.3523], ["H", 0.6667, 0.6667, 0.3523], ["H", 0.6667, 0.1667, 0.3523], ["H", 0.8333, 0.5, 0.3523], ["H", 0.0, 0.8333, 0.3523], ["H", 1.0, 0.3333, 0.3523], ["Ga", 0.0009, 0.5026, 0.0036], ["Ga", 0.1682, 0.8344, 0.9988], ["Ga", 0.0021, 0.0074, 0.9955], ["Ga", 0.1734, 0.3435, 0.9981], ["Ga", 0.3342, 0.6663, 0.003], ["Ga", 0.3268, 0.1662, 0.001], ["Ga", 0.5031, 0.498, 0.0024], ["Ga", 0.6677, 0.826, 0.999], ["Ga", 0.5021, 0.0025, 0.0011], ["Ga", 0.6673, 0.3374, 0.0013], ["Ga", 0.8402, 0.6714, 0.9981], ["Ga", 0.8311, 0.1663, 0.0003], ["N", 0.1685, 0.6698, 0.0158], ["N", 0.3334, 0.9998, 0.0136], ["N", 0.1624, 0.1722, 0.0134], ["N", 0.3367, 0.5016, 0.0151], ["N", 0.5037, 0.8344, 0.0132], ["N", 0.4973, 0.3295, 0.0152], ["N", 0.6723, 0.6654, 0.0146], ["N", 0.8314, 0.9981, 0.0121], ["N", 0.6678, 0.1696, 0.015], ["N", 0.8346, 0.5042, 0.0146], ["N", 0.0049, 0.8421, 0.0122], ["N", 0.0013, 0.3327, 0.0131], ["Ga", 0.167, 0.668, 0.0581], ["Ga", 0.3329, 0.9997, 0.0569], ["Ga", 0.1652, 0.167, 0.0565], ["Ga", 0.3332, 0.4991, 0.0578], ["Ga", 0.5015, 0.8339, 0.0571], ["Ga", 0.4995, 0.3323, 0.0577], ["Ga", 0.6682, 0.6668, 0.0572], ["Ga", 0.8338, 0.9994, 0.0561], ["Ga", 0.6671, 0.1673, 0.0575], ["Ga", 0.8329, 0.5012, 0.0575], ["Ga", 0.0008, 0.8352, 0.0559], ["Ga", 0.0006, 0.3325, 0.0569], ["N", 0.0, 0.5, 0.0712], ["N", 0.1667, 0.8333, 0.0712], ["N", 0.0, 0.0, 0.0712], ["N", 0.1667, 0.3333, 0.0712], ["N", 0.3333, 0.6667, 0.0712], ["N", 0.3333, 0.1667, 0.0712], ["N", 0.5, 0.5, 0.0712], ["N", 0.6667, 0.8333, 0.0712], ["N", 0.5, 0.0, 0.0712], ["N", 0.6667, 0.3333, 0.0712], ["N", 0.8333, 0.6667, 0.0712], ["N", 0.8333, 0.1667, 0.0712], ["Ga", 0.0, 0.5, 0.1143], ["Ga", 0.1667, 0.8333, 0.1143], ["Ga", 0.0, 0.0, 0.1143], ["Ga", 0.1667, 0.3333, 0.1143], ["Ga", 0.3333, 0.6667, 0.1143], ["Ga", 0.3333, 0.1667, 0.1143], ["Ga", 0.5, 0.5, 0.1143], ["Ga", 0.6667, 0.8333, 0.1143], ["Ga", 0.5, 0.0, 0.1143], ["Ga", 0.6667, 0.3333, 0.1143], ["Ga", 0.8333, 0.6667, 0.1143], ["Ga", 0.8333, 0.1667, 0.1143], ["N", 0.1667, 0.6667, 0.1284], ["N", 0.3333, 1.0, 0.1284], ["N", 0.1667, 0.1667, 0.1284], ["N", 0.3333, 0.5, 0.1284], ["N", 0.5, 0.8333, 0.1284], ["N", 0.5, 0.3333, 0.1284], ["N", 0.6667, 0.6667, 0.1284], ["N", 0.8333, 1.0, 0.1284], ["N", 0.6667, 0.1667, 0.1284], ["N", 0.8333, 0.5, 0.1284], ["N", 0.0, 0.8333, 0.1284], ["N", 1.0, 0.3333, 0.1284], ["Ga", 0.1667, 0.6667, 0.1715], ["Ga", 0.3333, 1.0, 0.1715], ["Ga", 0.1667, 0.1667, 0.1715], ["Ga", 0.3333, 0.5, 0.1715], ["Ga", 0.5, 0.8333, 0.1715], ["Ga", 0.5, 0.3333, 0.1715], ["Ga", 0.6667, 0.6667, 0.1715], ["Ga", 0.8333, 1.0, 0.1715], ["Ga", 0.6667, 0.1667, 0.1715], ["Ga", 0.8333, 0.5, 0.1715], ["Ga", 0.0, 0.8333, 0.1715], ["Ga", 1.0, 0.3333, 0.1715], ["N", 0.0, 0.5, 0.1855], ["N", 0.1667, 0.8333, 0.1855], ["N", 0.0, 0.0, 0.1855], ["N", 0.1667, 0.3333, 0.1855], ["N", 0.3333, 0.6667, 0.1855], ["N", 0.3333, 0.1667, 0.1855], ["N", 0.5, 0.5, 0.1855], ["N", 0.6667, 0.8333, 0.1855], ["N", 0.5, 0.0, 0.1855], ["N", 0.6667, 0.3333, 0.1855], ["N", 0.8333, 0.6667, 0.1855], ["N", 0.8333, 0.1667, 0.1855], ["Ga", 0.0, 0.5, 0.2286], ["Ga", 0.1667, 0.8333, 0.2286], ["Ga", 0.0, 0.0, 0.2286], ["Ga", 0.1667, 0.3333, 0.2286], ["Ga", 0.3333, 0.6667, 0.2286], ["Ga", 0.3333, 0.1667, 0.2286], ["Ga", 0.5, 0.5, 0.2286], ["Ga", 0.6667, 0.8333, 0.2286], ["Ga", 0.5, 0.0, 0.2286], ["Ga", 0.6667, 0.3333, 0.2286], ["Ga", 0.8333, 0.6667, 0.2286], ["Ga", 0.8333, 0.1667, 0.2286], ["N", 0.1667, 0.6667, 0.2427], ["N", 0.3333, 1.0, 0.2427], ["N", 0.1667, 0.1667, 0.2427], ["N", 0.3333, 0.5, 0.2427], ["N", 0.5, 0.8333, 0.2427], ["N", 0.5, 0.3333, 0.2427], ["N", 0.6667, 0.6667, 0.2427], ["N", 0.8333, 1.0, 0.2427], ["N", 0.6667, 0.1667, 0.2427], ["N", 0.8333, 0.5, 0.2427], ["N", 0.0, 0.8333, 0.2427], ["N", 1.0, 0.3333, 0.2427], ["H", 0.3333, 1.0, 0.2651], ["H", 0.1667, 0.1667, 0.2651], ["H", 0.3333, 0.5, 0.2651], ["H", 0.5, 0.8333, 0.2651], ["H", 0.6667, 0.6667, 0.2651], ["H", 0.6667, 0.1667, 0.2651], ["H", 0.8333, 0.5, 0.2651], ["H", 0.0, 0.8333, 0.2651], ["H", 1.0, 0.3333, 0.2651], ["O", 0.9194, 0.3349, 0.894], ["Si", 0.1786, 0.1793, 0.6674], ["Si", 0.4527, 0.4222, 0.7633], ["Si", 0.0794, 0.7968, 0.7369], ["Si", 0.5082, 0.0352, 0.6883], ["O", 0.7176, 0.358, 0.6578], ["O", 0.3718, 0.2444, 0.9067], ["O", 0.2422, 0.4071, 0.9039], ["O", 0.7102, 0.8019, 0.8797], ["O", 0.1174, 0.4648, 0.772], ["O", 0.471, 0.984, 0.6553], ["Lu", 0.3259, 0.138, 0.7246], ["O", 0.5218, 0.0262, 0.9602], ["O", 0.2963, 0.6393, 0.9625], ["Si", 0.1035, 0.441, 0.8097], ["Lu", 0.3177, 0.4568, 0.8589], ["Lu", 0.801, 0.1138, 0.7825], ["O", 0.1832, 0.321, 0.655], ["O", 0.7006, 0.0467, 0.8508], ["Si", 0.8593, 0.6705, 0.9233], ["O", 0.5649, 0.5715, 0.7782], ["O", 0.8972, 0.557, 0.9109], ["O", 0.8352, 0.4854, 0.8476], ["O", 0.1596, 0.7752, 0.8627], ["O", 0.9491, 0.8107, 0.9035], ["Lu", 0.0038, 0.8332, 0.6782], ["O", 0.5042, 0.1781, 0.6969], ["O", 0.1797, 0.5922, 0.9177], ["O", 0.5099, 0.2325, 0.8603], ["O", 0.3784, 0.6979, 0.7634], ["O", 0.0499, 0.5602, 0.8154], ["Si", 0.3627, 0.1994, 0.8724], ["O", 0.1731, 0.1296, 0.7616], ["Lu", 0.793, 0.7257, 0.7859], ["O", 0.2668, 0.0237, 0.8752], ["O", 0.6578, 0.0503, 0.6975], ["O", 0.6682, 0.7806, 0.9591], ["O", 0.6382, 0.1884, 0.8132], ["O", 0.8356, 0.8491, 0.7029], ["O", 0.1285, 0.9455, 0.7168], ["Lu", 0.86, 0.9316, 0.9192], ["O", 0.5583, 0.931, 0.8], ["Si", 0.8537, 0.3445, 0.6703], ["Lu", 0.4788, 0.6921, 0.8028], ["Lu", 0.4875, 0.205, 0.9383], ["O", 0.201, 0.7935, 0.7542], ["O", 0.97, 0.2716, 0.8102], ["O", 0.8058, 0.1714, 0.9593], ["O", 0.1057, 0.422, 0.8511], ["Si", 0.5807, 0.6308, 0.9415], ["O", 0.4499, 0.6256, 0.9228], ["O", 0.2013, 0.3808, 0.9563], ["Si", 0.2789, 0.5183, 0.9312], ["Si", 0.3115, 0.9019, 0.8726], ["O", 0.9557, 0.7973, 0.7553], ["O", 0.2311, 0.556, 0.7167], ["O", 0.691, 0.6197, 0.9195], ["Lu", 0.0245, 0.5399, 0.8748], ["O", 0.8804, 0.6938, 0.9585], ["O", 0.1801, 0.8006, 0.9588], ["O", 0.8518, 0.2108, 0.6562], ["O", 0.328, 0.4435, 0.7499], ["Lu", 0.8437, 0.369, 0.9337], ["Si", 0.58, 0.0385, 0.8279], ["Lu", 0.0685, 0.9065, 0.85], ["Si", 0.2547, 0.5423, 0.7517], ["O", 0.2128, 0.225, 0.7016], ["O", 0.1555, 0.8075, 0.656], ["O", 0.273, 0.252, 0.8548], ["O", 0.4808, 0.4409, 0.658], ["O", 0.8222, 0.3193, 0.706], ["O", 0.0262, 0.6893, 0.709], ["O", 0.7964, 0.6721, 0.6614], ["Si", 0.6259, 0.6879, 0.8545], ["O", 0.7854, 0.5171, 0.7941], ["O", 0.8869, 0.1479, 0.7358], ["O", 0.3877, 0.912, 0.7096], ["O", 0.5868, 0.6087, 0.7007], ["O", 0.6572, 0.1232, 0.7509], ["O", 0.2984, 0.1479, 0.6557], ["Lu", 0.5613, 0.8813, 0.8825], ["O", 0.2807, 0.5085, 0.8133], ["O", 0.3839, 0.8823, 0.9007], ["O", 0.6691, 0.3493, 0.9611], ["O", 0.1974, 0.0363, 0.8155], ["Lu", 0.619, 0.3702, 0.8268], ["O", 0.6512, 0.8068, 0.6585], ["Si", 0.7077, 0.7385, 0.6819], ["O", 0.0008, 0.0403, 0.9554], ["Lu", 0.9683, 0.003, 0.7393], ["O", 0.6817, 0.9661, 0.921], ["O", 0.8308, 0.9406, 0.776], ["O", 0.4329, 0.946, 0.8466], ["Lu", 0.3454, 0.4873, 0.6867], ["O", 0.9482, 0.739, 0.8213], ["Lu", 0.6021, 0.4112, 0.69], ["Si", 0.9117, 0.5756, 0.8178], ["O", 0.0314, 0.0348, 0.6585], ["O", 0.3683, 0.0739, 0.7683], ["O", 0.5624, 0.5201, 0.8529], ["Lu", 0.1759, 0.2052, 0.9284], ["O", 0.0182, 0.5189, 0.9627], ["O", 0.4961, 0.3614, 0.7348], ["O", 0.0005, 0.099, 0.8917], ["O", 0.6898, 0.7557, 0.8227], ["Lu", 0.4234, 0.9189, 0.758], ["Si", 0.6616, 0.0767, 0.9399], ["Lu", 0.2172, 0.7077, 0.6883], ["O", 0.4743, 0.6939, 0.8538], ["Lu", 0.9335, 0.2114, 0.8626], ["O", 0.3216, 0.6317, 0.6594], ["Si", 0.7588, 0.1626, 0.722], ["Si", 0.2756, 0.1277, 0.787], ["O", 0.6502, 0.1814, 0.9167], ["Si", 0.1623, 0.6537, 0.9499], ["O", 0.5066, 0.4956, 0.9623], ["O", 0.404, 0.3029, 0.7911], ["O", 0.3045, 0.1596, 0.9612], ["O", 0.9939, 0.4888, 0.6601]]}, "structure_after_r2scan": {"lattice_angstrom": [[9.567, 5.524, 0.0], [-9.567, 5.524, 0.0], [0.0, 0.0, 45.443]], "sites_fractional": [["Ga", 0.0025, 0.5029, 0.6189], ["Ga", 0.1677, 0.8324, 0.6167], ["Ga", 0.0017, 0.007, 0.6165], ["Ga", 0.167, 0.3364, 0.6144], ["Ga", 0.3339, 0.6638, 0.6195], ["Ga", 0.3317, 0.1629, 0.6157], ["Ga", 0.4951, 0.4902, 0.6186], ["Ga", 0.6611, 0.8297, 0.6186], ["Ga", 0.4968, 0.9988, 0.6167], ["Ga", 0.6697, 0.3341, 0.6169], ["Ga", 0.8237, 0.6653, 0.6187], ["Ga", 0.834, 0.1698, 0.6175], ["N", 0.1679, 0.6646, 0.6037], ["N", 0.3304, 0.9974, 0.602], ["N", 0.1661, 0.1681, 0.6013], ["N", 0.3365, 0.5012, 0.603], ["N", 0.4975, 0.8315, 0.6039], ["N", 0.5018, 0.329, 0.6031], ["N", 0.6596, 0.6617, 0.6038], ["N", 0.8303, 0.9997, 0.6047], ["N", 0.6655, 0.1661, 0.6033], ["N", 0.8356, 0.5052, 0.6042], ["N", 0.9949, 0.8334, 0.6051], ["N", 0.0001, 0.3368, 0.6027], ["Ga", 0.1671, 0.6657, 0.5608], ["Ga", 0.333, 0.9996, 0.5598], ["Ga", 0.1667, 0.1668, 0.5593], ["Ga", 0.3347, 0.5012, 0.5604], ["Ga", 0.4992, 0.8325, 0.5609], ["Ga", 0.5005, 0.3332, 0.5603], ["Ga", 0.6655, 0.6657, 0.5608], ["Ga", 0.8325, 0.9999, 0.5609], ["Ga", 0.6662, 0.1665, 0.5604], ["Ga", 0.8343, 0.5014, 0.5608], ["Ga", 0.999, 0.833, 0.561], ["Ga", 0.9999, 0.3343, 0.5601], ["N", 0.0, 0.5, 0.5462], ["N", 0.1667, 0.8333, 0.5462], ["N", 0.0, 0.0, 0.5462], ["N", 0.1667, 0.3333, 0.5462], ["N", 0.3333, 0.6667, 0.5462], ["N", 0.3333, 0.1667, 0.5462], ["N", 0.5, 0.5, 0.5462], ["N", 0.6667, 0.8333, 0.5462], ["N", 0.5, 0.0, 0.5462], ["N", 0.6667, 0.3333, 0.5462], ["N", 0.8333, 0.6667, 0.5462], ["N", 0.8333, 0.1667, 0.5462], ["Ga", 0.0, 0.5, 0.5031], ["Ga", 0.1667, 0.8333, 0.5031], ["Ga", 0.0, 0.0, 0.5031], ["Ga", 0.1667, 0.3333, 0.5031], ["Ga", 0.3333, 0.6667, 0.5031], ["Ga", 0.3333, 0.1667, 0.5031], ["Ga", 0.5, 0.5, 0.5031], ["Ga", 0.6667, 0.8333, 0.5031], ["Ga", 0.5, 0.0, 0.5031], ["Ga", 0.6667, 0.3333, 0.5031], ["Ga", 0.8333, 0.6667, 0.5031], ["Ga", 0.8333, 0.1667, 0.5031], ["N", 0.1667, 0.6667, 0.489], ["N", 0.3333, 1.0, 0.489], ["N", 0.1667, 0.1667, 0.489], ["N", 0.3333, 0.5, 0.489], ["N", 0.5, 0.8333, 0.489], ["N", 0.5, 0.3333, 0.489], ["N", 0.6667, 0.6667, 0.489], ["N", 0.8333, 1.0, 0.489], ["N", 0.6667, 0.1667, 0.489], ["N", 0.8333, 0.5, 0.489], ["N", 0.0, 0.8333, 0.489], ["N", 1.0, 0.3333, 0.489], ["Ga", 0.1667, 0.6667, 0.446], ["Ga", 0.3333, 1.0, 0.446], ["Ga", 0.1667, 0.1667, 0.446], ["Ga", 0.3333, 0.5, 0.446], ["Ga", 0.5, 0.8333, 0.446], ["Ga", 0.5, 0.3333, 0.446], ["Ga", 0.6667, 0.6667, 0.446], ["Ga", 0.8333, 1.0, 0.446], ["Ga", 0.6667, 0.1667, 0.446], ["Ga", 0.8333, 0.5, 0.446], ["Ga", 0.0, 0.8333, 0.446], ["Ga", 1.0, 0.3333, 0.446], ["N", 0.0, 0.5, 0.4319], ["N", 0.1667, 0.8333, 0.4319], ["N", 0.0, 0.0, 0.4319], ["N", 0.1667, 0.3333, 0.4319], ["N", 0.3333, 0.6667, 0.4319], ["N", 0.3333, 0.1667, 0.4319], ["N", 0.5, 0.5, 0.4319], ["N", 0.6667, 0.8333, 0.4319], ["N", 0.5, 0.0, 0.4319], ["N", 0.6667, 0.3333, 0.4319], ["N", 0.8333, 0.6667, 0.4319], ["N", 0.8333, 0.1667, 0.4319], ["Ga", 0.0, 0.5, 0.3888], ["Ga", 0.1667, 0.8333, 0.3888], ["Ga", 0.0, 0.0, 0.3888], ["Ga", 0.1667, 0.3333, 0.3888], ["Ga", 0.3333, 0.6667, 0.3888], ["Ga", 0.3333, 0.1667, 0.3888], ["Ga", 0.5, 0.5, 0.3888], ["Ga", 0.6667, 0.8333, 0.3888], ["Ga", 0.5, 0.0, 0.3888], ["Ga", 0.6667, 0.3333, 0.3888], ["Ga", 0.8333, 0.6667, 0.3888], ["Ga", 0.8333, 0.1667, 0.3888], ["N", 0.1667, 0.6667, 0.3747], ["N", 0.3333, 1.0, 0.3747], ["N", 0.1667, 0.1667, 0.3747], ["N", 0.3333, 0.5, 0.3747], ["N", 0.5, 0.8333, 0.3747], ["N", 0.5, 0.3333, 0.3747], ["N", 0.6667, 0.6667, 0.3747], ["N", 0.8333, 1.0, 0.3747], ["N", 0.6667, 0.1667, 0.3747], ["N", 0.8333, 0.5, 0.3747], ["N", 0.0, 0.8333, 0.3747], ["N", 1.0, 0.3333, 0.3747], ["H", 0.3333, 1.0, 0.3523], ["H", 0.1667, 0.1667, 0.3523], ["H", 0.3333, 0.5, 0.3523], ["H", 0.5, 0.8333, 0.3523], ["H", 0.6667, 0.6667, 0.3523], ["H", 0.6667, 0.1667, 0.3523], ["H", 0.8333, 0.5, 0.3523], ["H", 0.0, 0.8333, 0.3523], ["H", 1.0, 0.3333, 0.3523], ["Ga", 0.0014, 0.5026, 0.0041], ["Ga", 0.168, 0.8337, 0.9988], ["Ga", 0.0011, 0.0052, 0.9953], ["Ga", 0.1718, 0.3404, 0.9981], ["Ga", 0.334, 0.6654, 0.0027], ["Ga", 0.3315, 0.1675, 0.9992], ["Ga", 0.5023, 0.4972, 0.003], ["Ga", 0.6648, 0.825, 0.9979], ["Ga", 0.5015, 0.9994, 0.0011], ["Ga", 0.673, 0.3402, 0.0027], ["Ga", 0.8397, 0.6691, 0.9977], ["Ga", 0.8287, 0.1649, 0.9999], ["N", 0.17, 0.6699, 0.0159], ["N", 0.3335, 0.0004, 0.0131], ["N", 0.1646, 0.1701, 0.0126], ["N", 0.3355, 0.4999, 0.015], ["N", 0.5029, 0.8305, 0.0139], ["N", 0.4997, 0.3301, 0.0152], ["N", 0.6719, 0.666, 0.0139], ["N", 0.83, 0.9963, 0.0115], ["N", 0.6668, 0.1685, 0.0152], ["N", 0.839, 0.5082, 0.016], ["N", 0.0042, 0.8406, 0.0121], ["N", 0.0003, 0.3311, 0.0132], ["Ga", 0.1674, 0.6683, 0.058], ["Ga", 0.3329, 0.0, 0.0565], ["Ga", 0.1657, 0.1668, 0.0559], ["Ga", 0.3329, 0.4992, 0.0576], ["Ga", 0.5013, 0.8331, 0.0571], ["Ga", 0.4994, 0.332, 0.0576], ["Ga", 0.6685, 0.6673, 0.0568], ["Ga", 0.8332, 0.9988, 0.0558], ["Ga", 0.6668, 0.1669, 0.0576], ["Ga", 0.8338, 0.5022, 0.0581], ["Ga", 0.0006, 0.8349, 0.0557], ["Ga", 0.0003, 0.3322, 0.0568], ["N", 0.0, 0.5, 0.0712], ["N", 0.1667, 0.8333, 0.0712], ["N", 0.0, 0.0, 0.0712], ["N", 0.1667, 0.3333, 0.0712], ["N", 0.3333, 0.6667, 0.0712], ["N", 0.3333, 0.1667, 0.0712], ["N", 0.5, 0.5, 0.0712], ["N", 0.6667, 0.8333, 0.0712], ["N", 0.5, 0.0, 0.0712], ["N", 0.6667, 0.3333, 0.0712], ["N", 0.8333, 0.6667, 0.0712], ["N", 0.8333, 0.1667, 0.0712], ["Ga", 0.0, 0.5, 0.1143], ["Ga", 0.1667, 0.8333, 0.1143], ["Ga", 0.0, 0.0, 0.1143], ["Ga", 0.1667, 0.3333, 0.1143], ["Ga", 0.3333, 0.6667, 0.1143], ["Ga", 0.3333, 0.1667, 0.1143], ["Ga", 0.5, 0.5, 0.1143], ["Ga", 0.6667, 0.8333, 0.1143], ["Ga", 0.5, 0.0, 0.1143], ["Ga", 0.6667, 0.3333, 0.1143], ["Ga", 0.8333, 0.6667, 0.1143], ["Ga", 0.8333, 0.1667, 0.1143], ["N", 0.1667, 0.6667, 0.1284], ["N", 0.3333, 1.0, 0.1284], ["N", 0.1667, 0.1667, 0.1284], ["N", 0.3333, 0.5, 0.1284], ["N", 0.5, 0.8333, 0.1284], ["N", 0.5, 0.3333, 0.1284], ["N", 0.6667, 0.6667, 0.1284], ["N", 0.8333, 1.0, 0.1284], ["N", 0.6667, 0.1667, 0.1284], ["N", 0.8333, 0.5, 0.1284], ["N", 0.0, 0.8333, 0.1284], ["N", 1.0, 0.3333, 0.1284], ["Ga", 0.1667, 0.6667, 0.1715], ["Ga", 0.3333, 1.0, 0.1715], ["Ga", 0.1667, 0.1667, 0.1715], ["Ga", 0.3333, 0.5, 0.1715], ["Ga", 0.5, 0.8333, 0.1715], ["Ga", 0.5, 0.3333, 0.1715], ["Ga", 0.6667, 0.6667, 0.1715], ["Ga", 0.8333, 1.0, 0.1715], ["Ga", 0.6667, 0.1667, 0.1715], ["Ga", 0.8333, 0.5, 0.1715], ["Ga", 0.0, 0.8333, 0.1715], ["Ga", 1.0, 0.3333, 0.1715], ["N", 0.0, 0.5, 0.1855], ["N", 0.1667, 0.8333, 0.1855], ["N", 0.0, 0.0, 0.1855], ["N", 0.1667, 0.3333, 0.1855], ["N", 0.3333, 0.6667, 0.1855], ["N", 0.3333, 0.1667, 0.1855], ["N", 0.5, 0.5, 0.1855], ["N", 0.6667, 0.8333, 0.1855], ["N", 0.5, 0.0, 0.1855], ["N", 0.6667, 0.3333, 0.1855], ["N", 0.8333, 0.6667, 0.1855], ["N", 0.8333, 0.1667, 0.1855], ["Ga", 0.0, 0.5, 0.2286], ["Ga", 0.1667, 0.8333, 0.2286], ["Ga", 0.0, 0.0, 0.2286], ["Ga", 0.1667, 0.3333, 0.2286], ["Ga", 0.3333, 0.6667, 0.2286], ["Ga", 0.3333, 0.1667, 0.2286], ["Ga", 0.5, 0.5, 0.2286], ["Ga", 0.6667, 0.8333, 0.2286], ["Ga", 0.5, 0.0, 0.2286], ["Ga", 0.6667, 0.3333, 0.2286], ["Ga", 0.8333, 0.6667, 0.2286], ["Ga", 0.8333, 0.1667, 0.2286], ["N", 0.1667, 0.6667, 0.2427], ["N", 0.3333, 1.0, 0.2427], ["N", 0.1667, 0.1667, 0.2427], ["N", 0.3333, 0.5, 0.2427], ["N", 0.5, 0.8333, 0.2427], ["N", 0.5, 0.3333, 0.2427], ["N", 0.6667, 0.6667, 0.2427], ["N", 0.8333, 1.0, 0.2427], ["N", 0.6667, 0.1667, 0.2427], ["N", 0.8333, 0.5, 0.2427], ["N", 0.0, 0.8333, 0.2427], ["N", 1.0, 0.3333, 0.2427], ["H", 0.3333, 1.0, 0.2651], ["H", 0.1667, 0.1667, 0.2651], ["H", 0.3333, 0.5, 0.2651], ["H", 0.5, 0.8333, 0.2651], ["H", 0.6667, 0.6667, 0.2651], ["H", 0.6667, 0.1667, 0.2651], ["H", 0.8333, 0.5, 0.2651], ["H", 0.0, 0.8333, 0.2651], ["H", 1.0, 0.3333, 0.2651], ["O", 0.9039, 0.3257, 0.8928], ["Si", 0.1805, 0.1843, 0.6672], ["Si", 0.443, 0.4233, 0.7647], ["Si", 0.0676, 0.7975, 0.738], ["Si", 0.4971, 0.0338, 0.6888], ["O", 0.7108, 0.3589, 0.6581], ["O", 0.3676, 0.2585, 0.9043], ["O", 0.2183, 0.3946, 0.9038], ["O", 0.684, 0.7857, 0.8843], ["O", 0.1063, 0.4663, 0.7724], ["O", 0.4629, 0.9857, 0.6556], ["Lu", 0.3185, 0.1399, 0.7263], ["O", 0.5211, 0.9849, 0.962], ["O", 0.2925, 0.6353, 0.9621], ["Si", 0.093, 0.4407, 0.81], ["Lu", 0.305, 0.4524, 0.8592], ["Lu", 0.7851, 0.114, 0.7834], ["O", 0.1815, 0.3239, 0.6547], ["O", 0.6899, 0.0439, 0.85], ["Si", 0.8476, 0.6628, 0.9236], ["O", 0.5551, 0.572, 0.78], ["O", 0.8939, 0.5545, 0.9122], ["O", 0.8248, 0.4897, 0.8482], ["O", 0.1446, 0.7746, 0.8641], ["O", 0.9244, 0.8005, 0.9029], ["Lu", 0.9995, 0.8389, 0.6789], ["O", 0.4942, 0.177, 0.6977], ["O", 0.1685, 0.5855, 0.9179], ["O", 0.5011, 0.2292, 0.8592], ["O", 0.368, 0.6982, 0.7644], ["O", 0.0398, 0.5603, 0.8165], ["Si", 0.3548, 0.199, 0.8713], ["O", 0.1615, 0.1324, 0.7626], ["Lu", 0.7836, 0.7291, 0.7881], ["O", 0.2577, 0.0248, 0.8766], ["O", 0.6479, 0.05, 0.6975], ["O", 0.6578, 0.7772, 0.9564], ["O", 0.6306, 0.1884, 0.8129], ["O", 0.8284, 0.8534, 0.7028], ["O", 0.1187, 0.9486, 0.7183], ["Lu", 0.8488, 0.9329, 0.9195], ["O", 0.5428, 0.929, 0.8004], ["Si", 0.8463, 0.3447, 0.6708], ["Lu", 0.4682, 0.6923, 0.804], ["Lu", 0.5224, 0.3132, 0.9372], ["O", 0.1881, 0.7935, 0.7556], ["O", 0.9593, 0.271, 0.8102], ["O", 0.7992, 0.1702, 0.9594], ["O", 0.094, 0.4185, 0.8509], ["Si", 0.5707, 0.6249, 0.9403], ["O", 0.4354, 0.6068, 0.9219], ["O", 0.1953, 0.3739, 0.9565], ["Si", 0.2642, 0.5083, 0.9309], ["Si", 0.2981, 0.8992, 0.8736], ["O", 0.9416, 0.7961, 0.7559], ["O", 0.2239, 0.5568, 0.7174], ["O", 0.6708, 0.5842, 0.9204], ["Lu", 0.0122, 0.5364, 0.8742], ["O", 0.8713, 0.7027, 0.9581], ["O", 0.1755, 0.7995, 0.9588], ["O", 0.8455, 0.2121, 0.6564], ["O", 0.3196, 0.4453, 0.7509], ["Lu", 0.85, 0.3658, 0.9345], ["Si", 0.5673, 0.0384, 0.8281], ["Lu", 0.0527, 0.9112, 0.8529], ["Si", 0.2453, 0.543, 0.7525], ["O", 0.2201, 0.2349, 0.7011], ["O", 0.1469, 0.8071, 0.6562], ["O", 0.2647, 0.2502, 0.8532], ["O", 0.4772, 0.4424, 0.658], ["O", 0.812, 0.3186, 0.7063], ["O", 0.0178, 0.6927, 0.7095], ["O", 0.7941, 0.6786, 0.6612], ["Si", 0.61, 0.6819, 0.8566], ["O", 0.7794, 0.5213, 0.7944], ["O", 0.8728, 0.1459, 0.7365], ["O", 0.3766, 0.9104, 0.7099], ["O", 0.5821, 0.6101, 0.7007], ["O", 0.642, 0.1221, 0.7508], ["O", 0.2975, 0.1503, 0.6551], ["Lu", 0.5495, 0.8825, 0.8823], ["O", 0.27, 0.5073, 0.8136], ["O", 0.3687, 0.8697, 0.9008], ["O", 0.7025, 0.3832, 0.9641], ["O", 0.179, 0.0357, 0.8166], ["Lu", 0.6105, 0.3716, 0.8263], ["O", 0.6438, 0.8067, 0.6584], ["Si", 0.7023, 0.7407, 0.682], ["O", 0.001, 0.0387, 0.955], ["Lu", 0.955, 0.0016, 0.7408], ["O", 0.6874, 0.9941, 0.9172], ["O", 0.817, 0.9404, 0.7774], ["O", 0.4216, 0.9481, 0.8475], ["Lu", 0.3406, 0.4877, 0.6875], ["O", 0.9393, 0.743, 0.8227], ["Lu", 0.594, 0.4094, 0.6908], ["Si", 0.9039, 0.5804, 0.8186], ["O", 0.0322, 0.0401, 0.6585], ["O", 0.3537, 0.0724, 0.7702], ["O", 0.5487, 0.5151, 0.8538], ["Lu", 0.1731, 0.1994, 0.9276], ["O", 0.0177, 0.5201, 0.9635], ["O", 0.4884, 0.3638, 0.7363], ["O", 0.9928, 0.0831, 0.8889], ["O", 0.6807, 0.7574, 0.8258], ["Lu", 0.4091, 0.9171, 0.759], ["Si", 0.6475, 0.0792, 0.9406], ["Lu", 0.2062, 0.7046, 0.6886], ["O", 0.4593, 0.6889, 0.8548], ["Lu", 0.9246, 0.2047, 0.8617], ["O", 0.3142, 0.631, 0.6597], ["Si", 0.746, 0.1616, 0.7224], ["Si", 0.2606, 0.1275, 0.7885], ["O", 0.6268, 0.1959, 0.9233], ["Si", 0.1604, 0.6539, 0.9499], ["O", 0.5032, 0.491, 0.9624], ["O", 0.3924, 0.3033, 0.7921], ["O", 0.3312, 0.1874, 0.9594], ["O", 0.9877, 0.4893, 0.6607]]}, "definitions": "The barrier for holes is the channel's valence edge less the insulator's, and that for electrons is the insulator's conduction edge less the channel's. By our own rule, the glass's valence edge passes over one filled level for every 20 anions, which in oxides usually puts it 0.2 to 0.7 eV under the highest, and with nitrogen can put it further. Its conduction edge passes over up to as many empty levels that are spread over fewer than ten atoms.", "run_times": ["r²SCAN and HSE06 on the channel's crystal (4 atoms): 11 s on 16 vCPUs (Intel Xeon).", "melt, quench and vibrations of the glass with PET-MAD, 6 runs (110 atoms): 1,744 to 3,877 s each on 4 vCPUs (AMD EPYC).", "r²SCAN relaxation of the glass in the DFT code, 6 runs (110 atoms): 116 to 485 s each on 16 vCPUs (AMD EPYC, Intel Xeon).", "levels of the glass in the DFT code, once with HSE06 and twice with dielectric-dependent PBE0, 6 runs (110 atoms): 393 to 853 s each on 16 vCPUs (AMD EPYC, Intel Xeon).", "melt and quench of the insulator on the channel with PET-MAD, 10 runs (287 atoms): 1,226 to 1,706 s each on 16 vCPUs (AMD EPYC).", "r²SCAN relaxation of the stack in the DFT code, 10 runs (377 atoms): 458 to 959 s each on 16 vCPUs (Intel Xeon)."]}